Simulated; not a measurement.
{"step": "a step that breaks In40–O246, Zn54–O90, O105–Al153 and O119–H272 and forms Ga2–F271, In40–O90, In40–O105 and O246–H272, which the search gave in place of In–O + HF → In–F + H–O", "site": "one of the stack's own In–O bonds", "place": "1.7 Å into the amorphous In₃GaZn₂O₈ from interface 1, amorphous In₃GaZn₂O₈ under amorphous Al₂O₃", "stack": "amorphous Al₂O₃ on amorphous In₃GaZn₂O₈", "model": "The clean cell has 270 atoms and is 11.0 × 11.0 Å in the plane. It repeats 15 Å of amorphous In₃GaZn₂O₈ and 12 Å of amorphous Al₂O₃, with no vacuum. The periodic stack has 15 Å of amorphous In₃GaZn₂O₈ and 12 Å of amorphous Al₂O₃, with two abrupt interfaces and no hydrogen. Both glasses were melted and quenched together, with walls to keep their cations from mixing, on the learned potential NEP89, and then annealed on the learned potential PET-MAD, while a restraint kept the layers from polarising along the normal. This one was chosen from 8 that r²SCAN relaxed, by their energies, gaps, built-in fields and odd coordinations. It was quenched as InGaZnO₄, and In then replaced half of the Ga, evenly in depth and on the sites with more neighbours. r²SCAN aged it by keeping whichever of 882 local disturbances lowered it, and relaxed its atoms and its period at a fixed area. The glass rearranged on that replacement, with atoms moving by up to 2.1 Å, so a site may have other neighbours than in the InGaZnO₄ stack. It is one model of many possible local structures.", "method": "Plane-wave PAW DFT in our DFT code, with waves that fade out about a cutoff of 510 eV and end at 561, the one k-point (¼, ¼, ¼) and 0.01 eV of Gaussian smearing. A model of springs sketched routes for this step, with its possible partners and the sides from which they meet. PET-MAD and another learned potential followed those, and proposed 4 routes. The meta-GGA r²SCAN took a single point at each one's top, and relaxed the ends of each, with all atoms free in a fixed lattice. It ran a climbing-image nudged elastic band of five inner images on 2 of them, and the one with about the lowest top is given, with a preference for the named bonds and for low ends. The screened hybrid HSE06 then relaxed that route's ends and band again. The values in the double range-separated hybrid HISS are single points on HSE06's structures. The values in r²SCAN+rVV10 and the GGA RPBE are single points on r²SCAN's structures. The periodic images of each stage's fitted dipole are removed by this study's own model of layered dielectrics. Every functional's start, top and end were solved with a search for lower electronic states. This is one step at one site of one model, and another mechanism can be lower. The energies have no vibrations, tunnelling or temperature.", "known_errors": "Against 10 measured activation energies of H₂'s reaction with dangling bonds and of the H's loss, with zero-point terms, HSE06 was 0.35 eV off on average (16% of their size). That missed our marks, but beat predicting no change between like cases. The others' mean misses were: HISS 0.36 eV (17%), r²SCAN 0.39 eV (18%). At the Si and Ge of a channel, its barriers counted from H₂ in the gas were on average 0.33 eV too low (21%), and its energies to free an H atom 0.48 eV too high (18%). Some of the measured barriers count from H₂ dissolved in the oxide, which could move that first error by 0.1 eV (6%) either way. Those are all in Si, SiGe, SiC or SiO₂, and no other material's, passivant's or step's energy was checked. In 162 cases drawn at random, a wider search from another seed found a top over 0.1 eV lower in r²SCAN for 11, by up to 1.05 eV (65% of its barrier). In 124 cases, VASP's r²SCAN barrier on the same structures differed by 0.01 eV on average (0.9%).", "notes": ["The path was begun for the named step, so a more direct one between these ends can be much lower.", "In HSE06 and r²SCAN the step between the relaxed ends differs from its name, as O119–H272 also breaks, F271–H272 is parted at both ends, O246–H272 also forms and O105–H272 is parted at both ends.", "In HSE06 and r²SCAN no part of the molecule ends on the bond's own O105.", "The two paths differ in whether Ga2–F271 changes, so some of the functionals' spread may come from that."], "conventions": "The reaction energy is the end's less the start's. Each is this route's own local minimum, with the reactants or the products side by side, and their lowest form can lie well under it. Atoms keep their numbers in the clean stack, but for added ones and the site's own H, which follow those, and z runs across the layers. Each near atom is given in one periodic image, so a bond may cross the cell's edge. An IAO charge is an atom's charge in our DFT code's intrinsic atomic orbitals.", "bonds_in_HSE06": {"broken": ["In40–O246", "Zn54–O90", "O105–Al153", "O119–H272"], "formed": ["Ga2–F271", "In40–O90", "In40–O105", "O246–H272"]}, "reverse_barrier_eV": {"HSE06": 1.57, "HISS": 1.6, "r²SCAN": 1.64, "r²SCAN+rVV10": 1.64, "RPBE": 1.67}, "eV over the neutral site alone and HF in the gas": {"start": {"HSE06": 0.34, "HISS": 0.44, "r²SCAN": 0.0, "r²SCAN+rVV10": -0.23, "RPBE": 0.55}, "top": {"HSE06": 1.04, "HISS": 1.03, "r²SCAN": 0.72, "r²SCAN+rVV10": 0.51, "RPBE": 1.55}, "end": {"HSE06": -0.53, "HISS": -0.57, "r²SCAN": -0.91, "r²SCAN+rVV10": -1.13, "RPBE": -0.12}}, "agreement_of_the_functionals": {"spread_of_the_barrier": "0.42 eV, or 60% of HSE06's barrier", "all_give_the_reaction_energy_one_sign": true}, "paths": {"HSE06": {"distance_along_it_angstrom": [0.0, 1.49, 2.99, 4.61, 6.29, 8.08, 9.9], "uncorrected_energy_eV": [0.0, 0.21, 0.7, -0.04, -0.12, -0.63, -0.88], "lengths_angstrom": {"Ga2–F271": [2.4, 2.57, 2.53, 2.09, 2.0, 2.04, 2.03], "In40–O90": [3.16, 2.28, 2.28, 2.25, 2.23, 2.16, 2.24], "In40–O105": [3.0, 3.21, 2.48, 2.9, 3.14, 2.88, 2.4], "In40–O246": [2.08, 2.2, 2.15, 2.26, 2.36, 2.83, 2.76], "In40–F271": [2.14, 2.21, 2.59, 2.33, 2.21, 2.14, 2.27], "Zn54–O90": [2.05, 2.9, 3.26, 2.52, 2.22, 2.28, 2.64], "O105–Al153": [2.15, 2.11, 3.06, 3.27, 2.9, 2.93, 3.09], "O105–H272": [2.79, 2.72, 1.91, 0.99, 0.96, 1.56, 2.51], "O119–H272": [1.03, 1.05, 1.79, 2.34, 2.73, 3.95, 5.2], "O246–H272": [4.32, 4.12, 4.1, 3.33, 2.13, 1.0, 0.98], "F271–H272": [1.34, 1.28, 0.96, 1.5, 2.63, 3.65, 4.66]}}, "r²SCAN": {"distance_along_it_angstrom": [0.0, 2.4, 3.62, 4.97, 6.57, 7.73, 9.4], "uncorrected_energy_eV": [0.0, 0.73, 0.06, 0.09, -0.35, -0.6, -0.91], "lengths_angstrom": {"In40–O90": [3.08, 2.31, 2.23, 2.28, 2.22, 2.19, 2.37], "In40–O105": [3.01, 2.47, 2.76, 3.1, 2.99, 2.79, 2.42], "In40–O246": [2.1, 2.16, 2.23, 2.3, 2.48, 2.83, 2.71], "In40–F271": [2.17, 2.59, 2.49, 2.22, 2.18, 2.15, 2.22], "Zn54–O90": [2.04, 3.21, 2.77, 2.22, 2.22, 2.24, 2.35], "O105–Al153": [2.15, 3.05, 3.3, 3.01, 2.88, 2.97, 3.05], "O105–H272": [2.79, 1.9, 1.01, 0.97, 1.01, 1.6, 2.5], "O119–H272": [1.03, 1.82, 2.35, 2.28, 3.3, 4.02, 5.2], "O246–H272": [4.33, 4.11, 3.44, 2.82, 1.57, 1.0, 0.99], "F271–H272": [1.36, 0.96, 1.45, 1.78, 3.18, 3.7, 4.62]}}}, "hydrogen's_vibrations_in_r²SCAN": {"moving_atoms_with_all_others_held": ["H272"], "harmonic_modes_per_cm": {"start": [1047, 1255, 2555], "top": ["322i", 851, 3151], "end": [896, 1221, 3143]}, "zero_point_energy_to_add_eV": {"barrier": {"H": -0.053, "D": -0.037}, "reverse_barrier": {"H": -0.078, "D": -0.055}, "reaction_energy": {"H": 0.025, "D": 0.018}}}, "electrons_in_HSE06": {"gap of amorphous In₃GaZn₂O₈, eV": 2.26, "start": {"iao_charges": {"F271": -0.52, "H272": 0.39, "In40": 1.28, "O105": -0.91}}, "top": {"iao_charges": {"F271": -0.41, "H272": 0.45, "In40": 1.26, "O105": -0.93}}, "end": {"iao_charges": {"F271": -0.53, "H272": 0.37, "In40": 1.28, "O105": -0.92}}}, "ends_in_HSE06": {"start": [{"atom": "F271", "bonds_angstrom": {"In40": 2.137}}, {"atom": "H272", "bonds_angstrom": {"O119": 1.026}}, {"atom": "In40", "bonds_angstrom": {"O78": 2.067, "O130": 2.084, "O246": 2.084, "F271": 2.137, "O103": 2.138}}, {"atom": "O105", "bonds_angstrom": {"Al169": 1.732, "Al149": 1.746, "Al153": 2.15}, "bond_angles_degrees": [88.8, 115.3, 125.0]}], "end": [{"atom": "F271", "bonds_angstrom": {"Ga2": 2.029, "In40": 2.272}, "bond_angles_degrees": [104.7]}, {"atom": "H272", "bonds_angstrom": {"O246": 0.982}}, {"atom": "In40", "bonds_angstrom": {"O130": 2.101, "O78": 2.153, "O103": 2.173, "O90": 2.237, "F271": 2.272, "O105": 2.397}}, {"atom": "O105", "bonds_angstrom": {"Al169": 1.721, "Al149": 1.732, "In40": 2.397}, "bond_angles_degrees": [92.4, 122.9, 128.4]}]}, "near_atoms_in_HSE06_angstrom": {"start": {"H272": [0.83, 0.81, 0.04], "F271": [0.6, 0.09, -1.06], "O119": [0.74, 1.42, 0.86], "O105": [1.32, -1.35, 1.75], "Al169": [0.9, 0.25, 2.26], "Ga7": [-1.02, 2.16, 0.31], "O84": [-2.2, 0.77, 0.56], "In40": [1.73, -1.72, -1.2], "O90": [0.53, -0.01, -3.57], "Al149": [0.19, -2.62, 1.36], "O130": [0.06, -2.65, -0.38], "Ga2": [-0.63, 1.2, -2.8], "Zn59": [-2.96, -0.43, -0.83], "O102": [-0.86, 2.62, -1.47], "O134": [-1.4, -2.32, 2.09], "O241": [-2.32, 0.41, -2.55], "In12": [2.74, 2.72, 0.73], "O268": [3.51, 0.75, 1.02], "O254": [2.11, 0.26, 3.48], "O103": [3.31, -0.52, -2.0], "O246": [3.09, -2.87, -0.12], "O204": [1.07, -4.05, 1.85], "O78": [2.03, -3.25, -2.57], "Al153": [2.4, -1.61, 3.59], "Zn47": [3.97, -2.43, 1.45], "O82": [0.71, -2.54, 4.11], "Ga18": [3.27, -4.24, -1.4], "Ga8": [1.0, -5.45, 0.69], "Zn54": [0.39, -0.22, -5.6], "O253": [2.29, 5.37, -0.57]}, "top, those over 0.1 Å from the start": {"H272": [0.0, 0.0, 0.0], "F271": [-0.58, -0.35, -0.67], "O119": [0.67, 1.47, 0.76], "O105": [1.06, -1.14, 1.1], "Al169": [0.88, 0.26, 2.08], "O84": [-2.3, 0.9, 0.58], "In40": [1.61, -1.58, -1.27], "O90": [0.79, 0.03, -2.66], "Al149": [0.15, -2.61, 1.18], "O130": [0.11, -2.92, -0.54], "Ga2": [-0.62, 1.18, -2.68], "In12": [2.54, 2.58, 0.68], "O254": [2.07, 0.07, 3.32], "O103": [3.4, -0.54, -1.94], "O246": [3.05, -2.74, -0.16], "O204": [1.09, -3.96, 1.8], "O78": [2.03, -3.15, -2.63], "Al153": [2.53, -1.64, 3.75], "Zn47": [3.98, -2.33, 1.38], "Ga18": [3.2, -4.1, -1.41], "Zn54": [0.56, -0.23, -5.9], "O253": [2.26, 5.48, -0.64]}, "end, those over 0.1 Å from the start": {"H272": [2.35, -3.35, 0.63], "F271": [-0.37, 0.1, -0.92], "O119": [0.8, 1.61, 0.86], "O105": [1.15, -1.18, 1.01], "Al169": [0.93, 0.24, 1.96], "Ga7": [-0.93, 2.0, 0.27], "In40": [1.3, -1.37, -1.38], "O90": [0.68, -0.12, -3.12], "Al149": [0.1, -2.55, 1.12], "O130": [-0.01, -2.82, -0.59], "Ga2": [-0.67, 1.1, -2.66], "O102": [-0.97, 2.63, -1.5], "O134": [-1.41, -2.27, 1.97], "O241": [-2.41, 0.39, -2.62], "In12": [2.61, 2.65, 0.73], "O254": [2.08, 0.06, 3.25], "O103": [3.24, -0.53, -1.85], "O246": [3.04, -2.98, 0.04], "O204": [1.14, -3.9, 1.66], "O78": [1.91, -3.07, -2.55], "Al153": [2.52, -1.62, 3.74], "Zn47": [4.12, -2.21, 1.41], "O82": [0.81, -2.51, 4.05], "Ga18": [3.08, -4.15, -1.51], "Ga8": [0.91, -5.44, 0.63], "Zn54": [0.48, -0.23, -5.75], "O253": [2.16, 5.46, -0.67]}}, "other_routes_in_r²SCAN": ["Its top lies 0.07 eV under the given one's, and in it O84–H272 also breaks and F271–H272 doesn't change as named."], "run_times": ["r²SCAN relaxation in our DFT code (270 atoms): 64 s on 16 vCPUs (AMD EPYC).", "r²SCAN single point with a search for lower states in our DFT code, 4 runs (270 to 272 atoms): 129 to 243 s each on 16 vCPUs (AMD EPYC, Intel Xeon).", "sketches of the reaction's routes from a model of springs: 4 s on 2 vCPUs (AMD EPYC).", "searches for saddles and their ends with a learned potential, and not DFT (272 atoms): 25 s on one shared H100.", "r²SCAN single point in our DFT code, 4 runs (272 atoms): 68 to 118 s each on 16 vCPUs (AMD EPYC, Intel Xeon).", "r²SCAN relaxation of a reaction's end in our DFT code, 8 runs (272 atoms): 153 to 456 s each on 16 vCPUs (AMD EPYC, Intel Xeon).", "search of the reaction's routes with the learned potential PET-MAD (272 atoms): 1,123 s on 16 vCPUs (Intel Xeon).", "r²SCAN elastic band in our DFT code, 2 runs (272 atoms): 622 to 1,188 s each on 16 vCPUs (AMD EPYC).", "HSE06 relaxation in our DFT code (270 atoms): 32 s on one H200.", "HSE06 single point with a search for lower states in our DFT code (270 atoms): 598 s on 32 vCPUs (AMD EPYC).", "HSE06 relaxation of a reaction's end in our DFT code, 2 runs (272 atoms): 16 to 20 s each on one H200.", "HSE06 elastic band in our DFT code (272 atoms): 95 s on one H200.", "HSE06 single point with a search for lower states in our DFT code, 3 runs (272 atoms): 36 to 49 s each on one H200.", "HISS single point with a search for lower states in our DFT code, 3 runs (272 atoms): 60 to 92 s each on one H200.", "HISS single point with a search for lower states in our DFT code (270 atoms): 909 s on 32 vCPUs (Intel Xeon).", "RPBE single point with a search for lower states in our DFT code, 4 runs (270 to 272 atoms): 104 to 220 s each on 16 vCPUs (AMD EPYC, Intel Xeon).", "r²SCAN+rVV10 single point with a search for lower states in our DFT code, 4 runs (270 to 272 atoms): 159 to 242 s each on 16 vCPUs (AMD EPYC, Intel Xeon).", "r²SCAN displacements of hydrogen in our DFT code, 3 runs (272 atoms): 157 to 373 s each on 16 vCPUs (AMD EPYC, Intel Xeon)."]}